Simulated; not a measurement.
{"formula": "GdPdBi", "space_group": "F-43m", "property": "the elastic constants, and the bulk, shear and Young's moduli, in a hybrid", "method": {"name": "small strains in a hybrid, starting from the crystal as relaxed in PBE0", "program": "dft", "run_in": "PBE0", "as_run": ["The DFT code strained the relaxed crystal in PBE0. Its stresses aren't corrected for its coarse k-mesh, since r²SCAN may not hold this insulator's state."], "in_general": "The crystal is strained slightly along each independent direction, in the hybrid that relaxed it and its own magnetic order. Each cell's atoms are relaxed on a coarse k-mesh, and r²SCAN's change of stress on a fine one corrects for that, except in a magnetic or correlated insulator, or where a strain nearly closes r²SCAN's gap. The moduli are Hill's means at 0 K. The DFT code relaxes the crystal and each strained cell's atoms, and gives the stresses. Our own scripts combine them and fit the constants."}, "notes": ["The DFT code strained the relaxed crystal in PBE0. Its stresses aren't corrected for its coarse k-mesh, since r²SCAN may not hold this insulator's state."], "values": {"bulk_modulus_in_GPa": 85, "shear_modulus_in_GPa": 43, "Young's_modulus_in_GPa": 110}, "structure": {"cell": {"a": 6.722}, "sites": [["Gd", "4a", 0, 0, 0], ["Pd", "4c", 0.25, 0.25, 0.25], ["Bi", "4b", 0.5, 0.5, 0.5]], "relaxed_in": "PBE0", "starting_structure": "a calculated one from the Materials Project"}, "notes_on_the_results": {"notes": ["Elastic constants in GPa (atoms relaxed under strains of about 1%, averaged over magnetic domains): C₁₁ = 139, C₁₂ = 57.4, C₄₄ = 44.2.", "A polycrystal, by Hill's mean: bulk modulus 84.6 GPa, shear modulus 42.8 GPa, Young's modulus 110 GPa, Poisson's ratio 0.28."]}, "run_times": {"this_calculation": ["PBE0 relaxation in a fixed cell for the elastic constants, 5 runs (6 atoms, 64 k-points, spin-polarised): from 27 s to 38 s (both of those: 3 steps) on 16 vCPUs, summing to 2.7 min."]}}